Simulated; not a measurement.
{"formula": "C6HN2OS4", "space_group": "Fdd2", "property": "optical response and colour of a metal", "method": {"name": "r²SCAN+rVV10", "program": "dft", "known_error": "In our tests on 21 metals, its reflectance near 633 nm missed the measured one by 4 percentage points in the median, but by 19 to 28 in copper, TiN and AuAl₂, and in an earlier test by 38 in VN."}, "notes": ["The spectrum is that of independent particles, without local fields or spin–orbit coupling. The free electrons' damping isn't calculated, but taken as 0.1 eV. The transitions between bands are smeared by 0.1 eV, and their lifetimes, which would smooth peaks and dips, are left out.", "A reflectance is a flat surface's at normal incidence, and the colour is that of its mirror reflection in daylight. They and ε are means over polarisations. The film is free-standing and has that mean ε, and the sunlight is AM1.5G. The sphere is far smaller than the wavelength, and a value for a range is a mean over photon energy. The dip is the lowest clear local minimum from 390 to 750 nm, and its place is only rough.", "These are the figures of the magnetic order that is given, and can change much with that order. The plasma energy and colour can be far off if the moments are false.", "The lowest plasmon is taken as the first energy at which ε₁ rises through zero with an ε₂ under 2, or under 5 if that zero is sharp. The strongest peak of energy loss can lie far higher.", "The remaining notes are on the crystal's structure and ground state.", "Without a U, r²SCAN+rVV10 can turn an insulating salt or complex with moments into a metal.", "r²SCAN+rVV10 can give a metal moments that are too large, or that the real one lacks, and can choose the wrong order."], "caution": "The crystal's structure or ground state is in some doubt; see the notes after the results.", "structure": {"cell": {"a": 26.401, "b": 29.541, "c": 3.865}, "sites": [["C", "16b", 0.0337, 0.1853, 0], ["C", "16b", 0.0522, 0.2283, 0.0763], ["C", "16b", 0.0619, 0.1525, 0.8059], ["C", "16b", 0.1006, 0.2392, 0.9602], ["C", "16b", 0.1117, 0.1635, 0.6646], ["C", "16b", 0.1191, 0.4581, 0.0133], ["H", "16b", 0.0301, 0.252, 0.2269], ["O", "16b", 0.1144, 0.3876, 0.7192], ["N", "16b", 0.0407, 0.1122, 0.7537], ["N", "16b", 0.0732, 0.4713, 0.915], ["S", "16b", 0.015, 0.3963, 0.4159], ["S", "16b", 0.0255, 0.3324, 0.6323], ["S", "16b", 0.0569, 0.0218, 0.5219], ["S", "16b", 0.1218, 0.0409, 0.7885]], "relaxed_in": "r²SCAN+rVV10", "starting_structure": "a measured one from the Crystallography Open Database"}, "values": {"unscreened_plasma_energy_of_free_electrons_eV": 0.65, "least_unscreened_plasma_energy_over_polarisations_eV": 0.32, "polarisation_of_plasmon_and_onset": "along c", "lowest_plasmon_eV": 0.58, "interband_onset_eV": null, "width_of_clear_window_above_plasmon_eV": 1.02, "reflectance_percent": {"450 nm": 17, "550 nm": 28, "633 nm": 34, "650 nm": 34}, "permittivity_at_633_nm": {"ε1": 1.4, "ε2": 8.6}, "dip_in_reflectance": {"wavelength_nm": 520, "reflectance_percent": 6}, "interband_ε2": {"0.5 eV": 0.76, "0.75 eV": 0.0, "1 eV": 0.0, "1.25 eV": 0.19, "1.5 eV": 4.4, "2 eV": 8.0, "3 eV": 3.9, "5 eV": 1.6}, "colour_CIELAB": {"L*": 56, "a*": 21, "b*": 16, "C*": 27}, "sunlight_absorbed_by_an_opaque_piece_percent": 76, "daylight_through_a_10_nm_film_percent": 76, "width_of_hyperbolic_range_eV": 0.06, "absorption_of_a_small_sphere_in_water_um2_per_um3": {"400 to 700 nm": 12, "700 to 1350 nm": 1.6}, "mean_interband_ε2_from_800_to_2500_nm": 0.7}, "ground_state": {"method": "r²SCAN+rVV10", "program": "dft", "energy_above_hull_meV_per_atom": 340, "magnetic_order": "ferromagnetic", "kind_of_order_is_decided_in_this_method": false}, "notes_on_the_results": {"notes": ["The free electrons' plasma energy is 0.65 eV (0.6 along a, 0.3 along b and 0.9 along c). The plasmon is given for light polarised along c, where the crystal conducts best. With the transitions between bands, the lowest plasmon lies at 0.58 eV, where that polarisation's ε₁ rises through zero and ε₂, with the free electrons' part, is 0.55. By axis, the lowest plasmons are: 2.32 eV (a zero at 0.42 eV is too damped) along a, 2.29 eV (a zero at 0.46 eV is too damped) along b and 0.58 eV along c.", "Up to 8 eV, the mean ε₂ of the transitions between bands has 5 peaks, of which the lowest in energy and the most prominent are 11 at 1.8 eV, 4.3 at 3.1 eV, 3.9 at 4.5 eV and 4.9 at 6.7 eV. For light polarised along c, the ε₂ of the transitions between bands is already over 1 at 0.3 eV, the lowest energy that is looked at, so no onset is given. But it falls under 1 higher up. Counting only energies below 5 eV, it stays there longest from 0.49 eV, and that stretch ends at 1.60 eV. It stays under 1 from the plasmon up to 1.60 eV, which is a clear window of 1.02 eV.", "At 633 nm, by axis, ε is 0.01 + 14i along a, 0.70 + 10i along b and 3.4 + 1.6i along c. Depending on the polarisation, it reflects 48% along a, 42% along b and 11% along c, a contrast of 36 points by the unrounded values.", "Between 0.5 and 5 eV, a small sphere of it in water absorbs with its most prominent peak at 2.22 eV, where its cross-section for each volume is 44 μm² per μm³ and ε is −2.4 + 2.8i for the polarisation that absorbs most. The sphere's plasmon needs ε₁ near −3.5 and a small ε₂.", "From 0.46 eV to 0.52 eV the crystal is hyperbolic: ε₁ is negative for one polarisation and positive for another, and in both larger in size than ε₂. The loss matters least at 0.48 eV, where ε is 2.2 + 0.90i along a, 0.95 + 1.6i along b and −2.1 + 1.8i along c. Its lower end is set by the positive ε₁, and just beyond it ε is 1.1 + 1.6i along a. Its upper end is set by the negative ε₁, and just beyond it ε is −0.94 + 0.96i along c.", "The remaining notes are on the crystal's structure and ground state.", "Its volume ends 14% smaller than in the measured structure from which it began. The calculation leaves out thermal and zero-point expansion.", "The magnetic order is undecided, since a rougher run with opposed spins, which are slight within the atomic spheres, ended near or below parallel spins and wasn't followed up.", "The ground state's Fermi level lies about 0.4 eV above a gap of about 0.8 eV, with 4 electrons between them for every 56 atoms."]}, "run_times": {"this_property": ["r²SCAN+rVV10 single point with independent-particle optics (56 atoms, 135 k-points, 368 bands, k·p interpolation between the k-points, spin-polarised): 15 min on 16 vCPUs (Intel Xeon)."]}}